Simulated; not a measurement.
{"formula": "BaGa2Ge2O8", "space_group": "P2_1/c", "property": "point defect", "of": {"defect": "Mg on Ga's site", "site": ["Ga", "4e", 0.4328, 0.0798, 0.7288]}, "method": {"name": "r²SCAN supercell at one k-point, searched from several starting structures in PBEsol, relaxed in VASP, given its energies by single points in our DFT code, corrected for its size, and set against HSE06's band edges", "program": "VASP 6.6.1 for the supercells' structures, with our DFT code for their energies, our DFT code for the band edges and the permittivity, and pydefect 0.10.1 for the correction", "known_error": "Twenty-four acceptors' levels were 0.26 eV from measured ones on average, and mostly too deep, and localised holes were up to 0.8 eV too deep; formation energies were 0.5 eV off for Schottky and Frenkel pairs, nearly all in halides, and a like calculation of neutral oxygen vacancies was 0.8 eV off. All those tests but the oxygen vacancies' had VASP's energies for the supercells, and not our DFT code's. The cells weren't relaxed again in our DFT code, which would usually change the energies only slightly. A capture's relaxation and emission peak are more sensitive to that."}, "notes": ["Each charge's spin was chosen at a k-point that splits degenerate levels, and in PBEsol unless another came close there, so a higher one may be the true one. Only the nearest neighbours are listed, so longer bonds may be left out. HSE06 often makes so wide a gap too narrow, by a few tenths of an eV or, in the widest, by over 2 eV, so levels may lie further from one edge or both than is given, and one just inside the true gap may be missed. The edges' error also passes into the formation energies of charged states, and of those with a shallow or localised carrier.", "The remaining notes are on the crystal's structure and ground state.", "The gap in r²SCAN is typically 20 to 30% too narrow, by our tests."], "caution": "Some of these results are doubtful; see the notes after them.", "values": {"host_band_gap_eV": 5.32, "stable_charges": [0, -1], "further_charges_may_be_stable": true, "transition_levels": [{"charges": "0/-1", "above_valence_band_eV": 2.05, "below_conduction_band_eV": 3.27, "kind": "hole localised at the defect"}], "formation_energy_with_fermi_level_at_valence_band_top_eV": {"0": 1.95, "-1": 4.0}, "formation_energy_with_fermi_level_in_mid_gap_eV": 1.34, "growth_for_these_energies": {"favours_the_defect": "most", "chemical_potentials_from_elements_at_0_K_eV": {"Mg": -5.08, "Ga": -3.67}, "in_equilibrium_with": ["O₂ gas at 1000 K and 1 bar", "solid BaGe₄O₉ from the Materials Project", "solid Mg₂GeO₄ from the Materials Project", "solid Ba₂MgGe₂O₇ from the Materials Project"]}, "unpaired_electrons": {"0": 1, "-1": 0}, "capture_of_a_carrier": {"charge_before": 0, "captures": "electron", "zero_phonon_line_eV": 3.27, "relaxation_energy_eV": 1.29, "mean_phonon_energy_meV": 58, "huang_rhys_factor": 22.3, "classical_barrier_to_nonradiative_capture_eV": 0.76, "emission_peak_if_radiative_eV": 1.98, "emission_width_at_300_K_eV": 0.72}}, "structure": {"cell": {"a": 8.794, "b": 9.954, "c": 9.372, "beta": 90.32}, "sites": [["Ba", "4e", 0.2499, 0.0879, 0.1087], ["Ga", "4e", 0.0712, 0.6919, 0.0615], ["Ga", "4e", 0.4328, 0.0798, 0.7288], ["Ge", "4e", 0.0628, 0.0835, 0.7355], ["Ge", "4e", 0.4386, 0.6961, 0.065], ["O", "4e", 0.006, 0.0771, 0.3027], ["O", "4e", 0.0587, 0.6336, 0.6257], ["O", "4e", 0.0629, 0.1916, 0.5898], ["O", "4e", 0.2447, 0.0879, 0.8137], ["O", "4e", 0.2609, 0.6433, 0.0065], ["O", "4e", 0.4297, 0.1906, 0.5746], ["O", "4e", 0.4411, 0.6363, 0.624], ["O", "4e", 0.4928, 0.0896, 0.2992]], "relaxed_in": "r²SCAN", "starting_structure": "a measured one from the Crystallography Open Database"}, "ground_state": {"method": "r²SCAN", "program": "our DFT code", "energy_above_hull_meV_per_atom": 0, "magnetic_order": "none"}, "notes_on_the_results": {"notes": ["Charges from +1 to −1 were calculated, in a supercell of 104 atoms whose images lie 12.8 Å apart. There, at one mean-value k-point, away from Γ, VASP relaxed ten defect structures with PBEsol, and then, with r²SCAN, the best at each charge that the defect held. A relaxation stops, often at its first step in the second functional, once it is predicted to gain under 4 meV more in the first or 8 meV in the second, and that gain is counted. One that runs out of steps may have up to 50 meV left. The size correction (after Kumagai and Oba) uses a static permittivity of 7.1 to 7.3 by axis. Of two sites it is on the one that is lowest at a charge of −1, by 0.07 eV in PBEsol. Its other charges were started only there, and on another site its levels may differ.", "Aligned by the mean electrostatic potential, HSE06's valence-band top lies 0.83 eV below r²SCAN's, and its conduction-band bottom 0.38 eV above r²SCAN's, whose gap is 4.11 eV with the supercell's settings. Unless it is said below, a deep level stays put while those edges move, so its depth changes by that edge's shift.", "The formation energies and levels are from single points in our DFT code with r²SCAN, at the same k-point, on the structures that VASP relaxed: the perfect cell's and the defect's at charges of +1, 0 and −1, and also as the trapped hole distorts it. The elements' energies are our DFT code's too, as the chemical potentials are. The structures, the spins, the orbitals that decide which states count and the relaxation that follows a capture are VASP's. So are r²SCAN's own gap and band edges above, and the energy by which the perfect crystal traps a carrier, which therefore compares only roughly with the energies here.", "At the level (0/−1) the hole is localised on a single O (one with 1 Ba, 1 Ge and 1 Mg neighbours). Its energy is taken from the orbital that it empties, in the distorted cell with that orbital filled, since r²SCAN would spread it out, and moves with the valence-band top from r²SCAN to HSE06.", "At a charge of −1, it has 4 O at 1.90 to 1.94 Å, where Ga had 4 O at 1.82 to 1.85 Å. At a charge of +1, with two unpaired electrons and 44% of the atoms' spin on two O, it has 4 O at 1.90 to 1.96 Å, where Ga had 4 O at 1.82 to 1.85 Å. At a charge of 0 the defect has the localised hole. 85% of its orbital is on one O. The O's bond to Ge, of 1.73 Å, lengthens by 0.10 Å, its bond to Mg, of 1.90 Å, lengthens by 0.11 Å, and its bond to Ba, of 2.64 Å, lengthens by 0.26 Å.", "At a charge of 0 the defect can capture an electron from the conduction-band bottom, which frees 3.27 eV. The atoms then move, by 3.5 amu^½ Å in mass-weighted distance, and give 1.29 eV to phonons, so the emission peaks at 1.98 eV. Of that relaxation, 0.34 eV is the correction for the cell's size, mostly for the ions' polarisation beyond it. The motion and its forces are only those within the cell. By the forces that set off that motion, the phonons' mean energy is 58 meV, and so the Huang–Rhys factor is 22. That makes the band 0.64 eV wide at half its height in the cold, and 0.72 eV at 300 K. The two states' parabolas cross 0.76 eV up, which is the classical barrier to capture without light. Any error in HSE06's gap passes into these energies. Stiff modes rule the phonons' mean energy, so the Huang–Rhys factor is a lower bound. In our tests in GaN, this method's emission peaks were 0.15 to 0.9 eV too low.", "At a charge of +1, but for the move of the valence-band top to HSE06's, holes are bound hardly more deeply than in the perfect crystal, if at all, and may lie on the host. So that charge isn't counted. By this method a hole also traps itself in the perfect crystal, by 0.92 eV, so no more than the rest of its depth binds it to the defect. Whether a charge more positive than 0 is stable isn't known, since that turns on an energy that this method can't give.", "These numbers aren't settled, and are only for information. With the Fermi level at the valence-band top, the formation energy came out at 1.89 eV at a charge of +1. Counted from the valence-band top, the runs put the level (+1/0) at 0.06 eV.", "O₂ is taken as no richer than at 1000 K and 1 bar, and all else is at 0 K. With the Fermi level less than 1.32 eV below the conduction-band bottom its energy is below zero, so it would form until it had pushed the Fermi level back.", "The remaining notes are on the crystal's structure and ground state.", "An estimate puts this formula's other structure higher. It rests on a stored DFT result in our DFT code's r²SCAN+rVV10, shifted by a fit to the scale of our DFT code's r²SCAN. Only the shift depends on a structure that a learned potential relaxed."]}, "run_times": {"this_property": ["Our DFT code, r²SCAN single point (52 atoms, 16 k-points): 18 s on 16 vCPUs (AMD EPYC).", "Our DFT code, r²SCAN single point, 5 runs (104 atoms, 1 k-point): from 62 s to 7.7 min (spin-polarised, charged cell) on 4 vCPUs (Intel Xeon), summing to 20 min.", "Our DFT code, HSE06 single point with band energies (52 atoms, 8 k-points, bands at 1 k-point): 3.6 min on 32 vCPUs (AMD EPYC).", "Our DFT code, r²SCAN single point with band energies (52 atoms, 24 k-points, bands at 4 k-points): 23 s on 16 vCPUs (AMD EPYC).", "Our DFT code, r²SCAN single point with band energies (52 atoms, 24 k-points, bands at 12 k-points): 2.7 min on 4 vCPUs (Intel Xeon).", "Our DFT code, r²SCAN DFPT Γ-point phonons, permittivity and Born charges with their ground state (52 atoms, 16 k-points, further k-points of its own for the field's response): 4.8 min on 16 vCPUs (AMD EPYC).", "pydefect, finite-size charge corrections, 17 runs: 2 to 5 s each on 4 vCPUs (AMD EPYC), summing to 44 s.", "Its runs, timed or not, include those on the perfect crystal, and any on an element, but not those behind its hull of competing phases."]}}